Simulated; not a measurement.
{"material": "amorphous SiO₂/largely crystalline HfO₂ with an oxide layer of Dy, at 3.6×10¹⁴ cations/cm²", "family": "thinner and thicker dipole layers between amorphous silica and largely crystalline hafnia", "design": {"dopant": "Dy", "codopant": null, "share": 50, "cations": 4}, "added_cations_1e14_per_cm2": {"Dy": 3.63}, "method": "Learned potentials made this structure. NEP89 quenched the two films, and PET-MAD relaxed them, and then, with every mass set to 25 u, melted the middle of the stack at 5000 K, held it at 3200 K for 4.5 ps, cooled it to 1400 K in 9 ps and then to 100 K, and relaxed it. r²SCAN in our DFT code at 500 eV (PAW, Γ point, dipole correction) then relaxed it for up to 12 steps, towards 0.12 eV/Å. Atoms tagged 0 stayed where the potentials put them, and those tagged 2 moved as one body. The undoped stacks' and crystalline oxides' values were calculated beforehand in our DFT code, with the same PAW files. A threshold shift is the vacuum step of a blank, which is the same stack with a layer of HfO₂, less this stack's. The learned potential is poor for open 4f shells, so it melted Y in place of Dy, and only the DFT relaxation tells the two apart. There Dy is trivalent, with its 4f electrons held in the core, so their levels are left out of the gap. The blank's layer has as many cations as this one. What HSE06 adds to the blank is taken from a blank with eight. No cell was tested for whether bonds still join the silica to the hafnia.", "check_against_measurements": "At this dose the method failed its check. With La, Al and Y, mean shifts from the blank were 0.165 V off, where predicting no shift gives 0.166, though the three came out in the measured order. From the stack with no layer, which wasn't the check's zero, they were 0.05 V off. The measured values were interpolated or scaled from other doses, and the other elements and quantities are unchecked at this one. Measured with Dy alone, in other stacks: about −0.25 V from a 1 nm cap, of which an unknown share reached the interface (Van Elshocht et al., Journal of Vacuum Science and Technology B 27, 209, 2009).", "limits": "There is no silicon channel, gate metal or fixed charge, and the layer was put at the interface by hand. The potentials have no explicit long-range electrostatics. PET-MAD's energies favour large dipoles more than r²SCAN's do, so it probably exaggerates differences between layers. The slab's free faces can set its gap. The melt's height is fixed by an assumed volume for each oxide, which the added thickness mostly repeats.", "note": "This is one small glass. Its step scatters from glass to glass by 0.6 to 1.2 V, depending on the layer, so only the mean of many is a prediction. A state's shares are as our DFT code divides it among the atoms, and another division would give other shares.", "caution": "Some of these results are doubtful; see the notes after them.", "zero_of_the_shifts": "The blank only adds HfO₂ to HfO₂, which should shift nothing, yet its vacuum step lies 0.21 ± 0.05 V from that of the stack with no layer, for an unknown cause. So the zero of these shifts is unsure by about that much, and those from the blank were mostly more negative than the measured ones. This layer's mean shift is negative from the blank and positive from the stack with no layer, so the calculation doesn't show which way it moves a threshold.", "threshold_shift_of_all_cells_V": {"mean": -0.096, "standard_error": 0.072, "cells": 127, "mean_from_the_stack_with_no_layer": 0.116}, "r2SCAN": {"vacuum_step_hafnia_less_silica_eV": -2.183, "slab_gap_eV": 3.779, "highest_filled_state_shares": {"O": 0.96, "Si": 0.04, "Hf": 0.0, "Dy": 0.0}, "lowest_empty_state_shares": {"O": 0.39, "Si": 0.0, "Hf": 0.6, "Dy": 0.0}, "threshold_shift_V": 0.545, "largest_force_left_eV_per_angstrom": 0.102, "dopants": {"Dy": {"effective_coordination_number": 4.83, "oxygen_bond_angstrom": 2.239, "share_of_its_oxygens_on_Si": 0.5, "share_of_its_oxygens_on_Hf": 0.56}}, "Si_O_Si_bridges": 43, "oxygens_on_one_Si": 10, "O_O_bonds": 0}, "HSE06_on_that_structure": {"vacuum_step_hafnia_less_silica_eV": -2.33, "slab_gap_eV": 4.846}, "structure_from_the_learned_potentials": {"cell_angstrom": [10.5, 10.5, 28.0], "elements": "O O Si O Si O Si O O O O Si O Si O O Si O O O O O O Si O O O O Si O O O Si Si Si O O Si O O Si O Si O O Si Si O O Si O Si Si O Si Si O O O O O O O O O O O Si O O Si Si O O Hf Hf O O O Hf Hf O O O O Hf Hf O Hf O Hf Hf O O O O O O O Hf Hf O O O O O O O O O Hf Hf O O O Hf Hf O O Hf O Hf O O O O Hf O Hf Hf O Hf Hf O O O O O Hf O Hf O O O Dy O Dy O Dy Dy O O O O", "tags": "0000110011101101010100000011000010000101101100111010111101000110010010101112212211121221222121112122111121111221121212222122211122211222121212211111111111", "positions_angstrom": [[2.664, 7.051, 7.553], [5.564, 3.476, 8.024], [6.219, 0.589, 7.054], [2.446, 10.055, 8.964], [5.659, 3.588, 11.387], [10.163, 2.81, 12.661], [6.163, 3.412, 6.524], [1.375, 8.033, 5.52], [5.579, 8.024, 11.882], [7.075, 6.879, 10.176], [0.583, 6.686, 12.077], [8.824, 4.387, 7.342], [5.773, 5.244, 11.553], [8.725, 0.241, 12.135], [7.292, 1.156, 8.166], [2.013, 4.012, 12.347], [5.41, 6.345, 6.03], [4.341, 6.922, 9.938], [6.736, 7.254, 5.721], [0.2, 9.052, 10.391], [0.376, 8.959, 7.772], [8.032, 5.595, 8.022], [9.531, 3.603, 8.582], [0.558, 3.048, 8.604], [3.46, 4.846, 8.603], [6.916, 9.828, 6.32], [5.532, 3.024, 12.851], [8.584, 0.892, 10.64], [0.179, 8.973, 6.173], [4.008, 6.889, 5.336], [3.392, 2.081, 8.625], [5.607, 4.732, 5.707], [1.088, 2.823, 11.82], [7.649, 8.38, 6.512], [3.836, 6.4, 8.48], [9.908, 4.815, 6.201], [5.872, 1.86, 6.057], [1.965, 8.381, 14.727], [5.21, 6.528, 7.629], [1.698, 7.447, 9.691], [1.017, 0.265, 13.229], [7.77, 8.082, 8.122], [5.653, 6.702, 10.861], [9.613, 6.754, 9.798], [9.162, 8.438, 5.874], [3.307, 0.58, 8.002], [8.194, 6.833, 9.046], [3.229, 7.413, 14.376], [1.721, 1.348, 12.262], [0.934, 4.253, 6.096], [4.356, 3.4, 10.478], [4.21, 3.451, 8.888], [7.188, 1.245, 9.85], [6.137, 0.032, 10.37], [1.26, 8.957, 9.13], [6.159, 9.604, 11.714], [0.987, 2.714, 5.474], [6.77, 2.705, 10.485], [1.383, 4.032, 7.625], [1.86, 5.415, 5.463], [4.829, 0.07, 7.75], [0.954, 2.912, 10.172], [0.491, 0.855, 14.702], [2.594, 0.757, 6.547], [7.766, 3.491, 6.542], [10.159, 10.206, 12.571], [0.278, 0.039, 5.667], [2.464, 6.873, 5.933], [6.131, 10.25, 15.4], [0.528, 1.597, 7.856], [0.354, 7.386, 10.679], [1.073, 1.298, 6.326], [5.004, 3.421, 18.934], [5.483, 5.238, 17.079], [1.186, 3.812, 16.936], [2.53, 8.797, 22.243], [1.06, 8.8, 20.849], [2.237, 10.394, 18.448], [9.031, 8.808, 20.642], [2.532, 1.795, 22.242], [9.053, 8.729, 18.528], [9.994, 0.114, 18.828], [0.486, 3.859, 14.964], [1.385, 0.048, 22.664], [7.496, 2.936, 15.494], [2.531, 5.293, 22.24], [10.448, 3.546, 21.127], [2.067, 9.237, 16.113], [7.785, 5.298, 22.227], [3.829, 7.045, 22.613], [5.194, 7.047, 21.137], [3.456, 1.842, 18.466], [3.828, 0.046, 22.618], [4.87, 1.828, 16.868], [9.925, 1.885, 16.728], [4.73, 8.627, 16.922], [9.031, 1.797, 20.645], [6.884, 7.382, 15.357], [1.063, 5.295, 20.844], [5.192, 0.047, 21.14], [3.666, 5.268, 18.365], [7.724, 9.444, 12.157], [4.756, 0.055, 18.977], [2.536, 6.958, 18.473], [3.777, 8.801, 20.657], [8.134, 6.787, 17.676], [10.176, 7.129, 19.09], [2.475, 3.63, 18.716], [7.878, 3.841, 18.334], [6.306, 8.798, 20.844], [5.195, 3.546, 21.137], [9.603, 2.442, 14.578], [10.356, 3.566, 18.921], [6.309, 1.795, 20.85], [2.708, 4.937, 16.548], [10.45, 7.047, 21.126], [3.394, 8.682, 18.528], [9.082, 7.05, 22.595], [6.638, 0.045, 22.662], [7.784, 8.798, 22.229], [9.034, 5.299, 20.642], [6.191, 7.16, 17.277], [1.384, 3.547, 22.664], [9.08, 0.05, 22.605], [3.781, 1.794, 20.656], [2.026, 1.884, 16.923], [0.866, 0.186, 16.891], [0.656, 7.402, 14.729], [7.786, 1.796, 22.233], [10.446, 0.05, 21.13], [3.829, 3.542, 22.613], [5.95, 10.482, 17.323], [9.012, 2.001, 18.507], [6.309, 5.298, 20.843], [6.639, 3.55, 22.658], [1.387, 7.044, 22.658], [5.046, 7.042, 19.012], [9.079, 3.549, 22.598], [9.27, 5.338, 18.553], [3.78, 5.293, 20.657], [6.305, 3.326, 17.2], [1.062, 1.798, 20.848], [6.64, 7.049, 22.657], [7.239, 1.403, 17.915], [6.218, 1.557, 14.145], [7.137, 9.021, 18.073], [9.25, 7.155, 15.681], [8.228, 1.216, 13.381], [5.232, 8.519, 14.383], [1.654, 5.565, 13.656], [5.346, 10.271, 12.929], [10.237, 5.392, 16.855], [9.836, 9.013, 16.718], [1.982, 9.512, 13.537]]}, "structure_after_r2SCAN": {"cell_angstrom": [10.5, 10.5, 28.0], "elements": "O O Si O Si O Si O O O O Si O Si O O Si O O O O O O Si O O O O Si O O O Si Si Si O O Si O O Si O Si O O Si Si O O Si O Si Si O Si Si O O O O O O O O O O O Si O O Si Si O O Hf Hf O O O Hf Hf O O O O Hf Hf O Hf O Hf Hf O O O O O O O Hf Hf O O O O O O O O O Hf Hf O O O Hf Hf O O Hf O Hf O O O O Hf O Hf Hf O Hf Hf O O O O O Hf O Hf O O O Dy O Dy O Dy Dy O O O O", "tags": "0000110011101101010100000011000010000101101100111010111101000110010010101112212211121221222121112122111121111221121212222122211122211222121212211111111111", "positions_angstrom": [[2.664, 7.051, 7.553], [5.564, 3.476, 8.024], [6.219, 0.589, 7.054], [2.446, 10.055, 8.964], [5.649, 3.674, 11.356], [10.238, 2.944, 12.511], [6.163, 3.412, 6.524], [1.375, 8.033, 5.52], [5.626, 8.137, 11.823], [7.116, 6.94, 10.181], [0.545, 6.766, 12.097], [8.824, 4.387, 7.342], [5.777, 5.321, 11.483], [8.808, 0.355, 12.048], [7.292, 1.156, 8.166], [2.094, 4.199, 12.276], [5.41, 6.345, 6.03], [4.349, 6.979, 9.918], [6.736, 7.254, 5.721], [0.153, 9.068, 10.365], [0.376, 8.959, 7.772], [8.032, 5.595, 8.022], [9.531, 3.603, 8.582], [0.558, 3.048, 8.604], [3.46, 4.846, 8.603], [6.916, 9.828, 6.32], [5.451, 3.212, 12.845], [8.646, 0.99, 10.559], [0.179, 8.973, 6.173], [4.008, 6.889, 5.336], [3.392, 2.081, 8.625], [5.607, 4.732, 5.707], [1.203, 2.988, 11.756], [7.649, 8.38, 6.512], [3.836, 6.4, 8.48], [9.908, 4.815, 6.201], [5.872, 1.86, 6.057], [2.059, 8.585, 14.7], [5.21, 6.528, 7.629], [1.699, 7.478, 9.712], [1.101, 0.454, 13.155], [7.77, 8.082, 8.122], [5.676, 6.786, 10.819], [9.633, 6.738, 9.78], [9.162, 8.438, 5.874], [3.307, 0.58, 8.002], [8.215, 6.837, 9.034], [3.315, 7.624, 14.341], [1.85, 1.528, 12.226], [0.934, 4.253, 6.096], [4.35, 3.409, 10.474], [4.21, 3.451, 8.888], [7.226, 1.322, 9.814], [6.206, 0.081, 10.276], [1.246, 8.975, 9.132], [6.238, 9.698, 11.625], [0.987, 2.714, 5.474], [6.778, 2.752, 10.508], [1.383, 4.032, 7.625], [1.86, 5.415, 5.463], [4.829, 0.07, 7.75], [1.05, 2.982, 10.129], [0.526, 1.068, 14.588], [2.594, 0.757, 6.547], [7.766, 3.491, 6.542], [10.262, 10.366, 12.479], [0.278, 0.039, 5.667], [2.464, 6.873, 5.933], [6.307, 10.43, 15.22], [0.528, 1.597, 7.856], [0.338, 7.416, 10.67], [1.073, 1.298, 6.326], [5.031, 3.726, 18.628], [5.49, 5.55, 16.797], [1.176, 4.075, 16.705], [2.533, 9.138, 21.942], [1.062, 9.141, 20.549], [2.243, 10.775, 18.266], [9.033, 9.15, 20.342], [2.535, 2.136, 21.942], [9.073, 9.045, 18.237], [10.012, 0.442, 18.543], [0.511, 4.09, 14.75], [1.387, 0.39, 22.363], [7.572, 3.19, 15.259], [2.534, 5.634, 21.94], [10.45, 3.888, 20.827], [2.138, 9.423, 16.119], [7.787, 5.64, 21.926], [3.832, 7.387, 22.312], [5.197, 7.389, 20.837], [3.497, 2.153, 18.169], [3.83, 0.388, 22.317], [4.93, 2.11, 16.535], [9.982, 2.223, 16.519], [4.776, 8.935, 16.638], [9.034, 2.139, 20.344], [6.918, 7.622, 15.12], [1.065, 5.637, 20.544], [5.194, 0.389, 20.839], [3.666, 5.601, 18.041], [7.803, 9.552, 12.095], [4.755, 0.379, 18.687], [2.547, 7.268, 18.193], [3.779, 9.143, 20.356], [8.167, 7.128, 17.406], [10.207, 7.458, 18.79], [2.509, 3.956, 18.425], [7.898, 4.179, 18.034], [6.309, 9.14, 20.543], [5.198, 3.888, 20.836], [9.614, 2.667, 14.394], [10.384, 3.909, 18.635], [6.311, 2.137, 20.55], [2.663, 5.249, 16.231], [10.452, 7.389, 20.825], [3.367, 9.014, 18.175], [9.084, 7.392, 22.295], [6.641, 0.387, 22.361], [7.786, 9.14, 21.928], [9.037, 5.641, 20.342], [6.223, 7.466, 17.032], [1.387, 3.889, 22.363], [9.082, 0.392, 22.305], [3.783, 2.136, 20.356], [2.074, 2.182, 16.65], [0.88, 0.492, 16.71], [0.752, 7.639, 14.64], [7.788, 2.138, 21.932], [10.449, 0.392, 20.829], [3.831, 3.884, 22.312], [6.005, 10.778, 17.088], [9.007, 2.351, 18.244], [6.311, 5.64, 20.542], [6.642, 3.892, 22.358], [1.389, 7.386, 22.358], [5.041, 7.363, 18.719], [9.082, 3.89, 22.298], [9.292, 5.672, 18.254], [3.783, 5.635, 20.356], [6.322, 3.642, 16.908], [1.065, 2.14, 20.547], [6.643, 7.391, 22.356], [7.252, 1.728, 17.68], [6.279, 1.73, 14.008], [7.151, 9.322, 17.869], [9.269, 7.455, 15.392], [8.295, 1.362, 13.257], [5.26, 8.736, 14.223], [1.748, 5.725, 13.646], [5.425, 10.447, 12.79], [10.225, 5.695, 16.549], [9.844, 9.337, 16.434], [2.099, 9.747, 13.543]]}, "notes_on_the_results": {"known_limit": "Where our DFT code holds a lanthanide's 4f shell in the core, it uses pslibrary's PAW files with an added f projector. That projector was set by agreement with VASP, so a repeat in VASP isn't wholly independent. "}, "run_times": ["melt and quench of 2 cells with the learned potential PET-MAD, 64 runs (154 atoms): 2,453 to 8,651 s each on 4 vCPUs (AMD EPYC, Intel Xeon).", "r²SCAN relaxation in our DFT code, 128 runs (154 atoms): 119 to 1,497 s each on 16 vCPUs (AMD EPYC, Intel Xeon).", "HSE06 single point in our DFT code, 4 runs (154 atoms): 420 to 805 s each on 16 vCPUs (AMD EPYC, Intel Xeon)."]}